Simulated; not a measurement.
{"step": "Ir(CH2CHCHCH2)(Cp)* → Ir(CH2CHCHCH2)* + (Cp)*", "abbreviations": {"Cp": "cyclopentadienyl, C5H5"}, "face": "Ir(211)", "about": "Part of a network of reactions for the thermal atomic layer deposition of Ir on itself. The slab was cut from the crystal at rev-vdW-DF2's lattice (a = 3.859 Å), and is 8.5 Å thick, with its lowest 50% of atoms held. It has (111) terraces three atoms wide, between (100) steps. In rev-vdW-DF2's tests of this slab with Cl, CO and an adatom, a finer k-mesh than the energies' moved an energy of adsorption by up to 0.008 eV (0.4%), a wider cell (where the site was the same) by 0.009 eV (0.5%), and more held layers by 0.02 eV (1.2%), where the percentages are of those energies' mean size.", "method": "Plane-wave PAW DFT in our DFT code. rev-vdW-DF2 made the structures and vibrations, from starts that learned potentials proposed, and r²SCAN+rVV10, optB88-vdW and RPBE are single points on those structures. optB88-vdW is close kin to rev-vdW-DF2, so their agreement shows little, and RPBE has no dispersion, so it binds large fragments too weakly. A star marks what is adsorbed. Each fragment is alone in its cell on a clean face, where a film that grows is crowded and rough. Energies are electronic, with no zero-point energy unless they say so. The slab is Ir120, with its lowest 60 atoms held, in a cell of 1.82 nm² by 25 Å, with a dipole correction. Its k-mesh is 2×2 shifted for structures and 2×2 shifted for energies, which are extrapolated from a Gaussian smearing of 0.2 eV. Each energy had a search for lower electronic states. rev-vdW-DF2's also tested for a magnet, and the other methods have spin only where it found one. Wavenumbers are with the slab held still, so by the reduced mass the stretch of a bond to one of its atoms is too low, by up to about half where that atom is much the lighter. Reactants and products are each at their lowest found, and apart, from runs that aren't among those timed here. For a metal complex that any cycle doses, a whole silane, H2, O2, O3 and N2O, that is only among the forms in which it lands from the gas. Free molecules and solids were relaxed in rev-vdW-DF2 too, in cells and meshes of their own, and each method has one cutoff for them and the slab. Atoms count as bonded within 1.22 times the sum of their covalent radii plus 0.1 Å, and hollows of different stacking aren't told apart.", "search": "The learned potential PET-MAD began 32 scans, and refined the lowest. Another learned potential climbed from 32 copies of the lowest tops. A second search began from a low pose of Ir(CH2CHCHCH2)(Cp)* that DFT had relaxed. DFT tried 4 of the lowest paths, and a lower one may exist. Moves between sites and conformers are taken to be faster than the step. One calculator jumped between all these structures, which is the likely cause of any warning on its trajectory's energy.", "known_errors": ["Against 15 barriers of small molecules on Ru, Rh, Ir and NiAl, derived from measurements (three are those of functionals that match molecular beams, one of them RPBE), the mean absolute error was 0.41 eV (46% of the mean size) in rev-vdW-DF2, 0.50 (55%) in r²SCAN+rVV10, 0.35 (39%) in optB88-vdW and 0.16 (18%) in RPBE. On average rev-vdW-DF2 put the 7 from the gas 0.56 eV (77%) too low, the 5 splittings on the surface 0.29 eV (31%) too low and the 3 recombinations 0.28 eV (22%) too high. In rev-vdW-DF2, 29 differences between them of over 0.2 eV (0.87 on average) were 58% off, and 86% had the right sign. So rev-vdW-DF2 missed our pass mark (0.2 eV and 25%, with differences under 50% off and 85% right in sign). RPBE met it. Trends between faces are barely tested. No measured case had a halogen, a precursor or a large ligand, or was on Mo or a silicide.", "In all 26 whole reactions that were checked against tabulated enthalpies (of metal halides, carbonyls and RuO₄), all four methods put the way from the gaseous precursor to the film too far uphill, by a mean 1.6 to 1.9 eV a molecule (47% to 57% of the mean size). Their spread doesn't show this error, and how it's shared among the steps is unknown.", "A random 162 steps were searched again on PET-MAD alone, about three times as hard and from another seed. In rev-vdW-DF2 its top was over 0.1 eV lower (about 14% of a typical barrier) in 24, and that much higher in 11. Only 10 of the lower ones were converged saddles that lead to the products, and those were at most 0.5 eV lower.", "As a test of the program alone, VASP made r²SCAN+rVV10 single points on the same structures for 1099 steps of smaller fragments without spin. Its barriers differed from our DFT code's by a mean 0.004 eV (0.6% of their mean size), and by at most 0.03."], "outcome": "The top is a saddle that was converged on DFT's forces, with a negative curvature along its mode. DFT relaxations from its two sides gave the structures before and after it. Those could stop at 0.05 eV/Å, so either may be a shelf and no true minimum. It's the highest point of a path of several stages, not all of which DFT followed. The reactants are still whole on both sides of this saddle, so it only changes how they're bound. A further search went on from there towards the products, and its top lies 0.01 eV lower in rev-vdW-DF2.", "top_above_the_reactants_eV": {"rev-vdW-DF2": 0.04, "r²SCAN+rVV10": 0.05, "optB88-vdW": 0.02, "RPBE": 0.05, "range": "0.03 eV, of values near zero (0.03 eV without RPBE)"}, "top_above_the_free_molecule_eV": {"rev-vdW-DF2": -4.42, "r²SCAN+rVV10": -5.06, "optB88-vdW": -4.27, "RPBE": -1.79, "range": "3.27 eV, 84% of their mean size (0.79 eV without RPBE)", "signs": "agree"}, "reaction_energy_eV": {"rev-vdW-DF2": -1.84, "r²SCAN+rVV10": -1.92, "optB88-vdW": -1.84, "RPBE": -2.14, "range": "0.30 eV, 16% of their mean size (0.08 eV without RPBE)", "signs": "agree"}, "rates": {"about": "By transition-state theory, at kT/h over the highest in free energy of the top and the two sides, with no tunnelling, diffusion or count of equivalent paths. Where two fragments meet, a constant is per site, and is to be multiplied by both coverages. The adsorbate's atoms vibrate harmonically on a rigid slab, with imaginary modes and those under 50 cm⁻¹ raised to that, which understates the entropy of what is loosely bound.", "°C": [200, 300, 400], "forward": {"rev-vdW-DF2_zero_point_change_to_the_top_eV": -0.02, "rev-vdW-DF2_prefactor_over_the_top_at_300_°C_per_s": "3.7e+12", "log10_rate_constant_per_s": {"rev-vdW-DF2": [12.3, 12.4, 12.4], "r²SCAN+rVV10": [12.3, 12.4, 12.4], "optB88-vdW": [12.6, 12.6, 12.6], "RPBE": [12.2, 12.3, 12.4], "range": [0.4, 0.3, 0.2], "range_without_RPBE": [0.3, 0.2, 0.2]}}, "backward": {"rev-vdW-DF2_zero_point_change_to_the_top_eV": -0.04, "rev-vdW-DF2_prefactor_over_the_top_at_300_°C_per_s": "2.1e+12", "log10_rate_constant_per_s": {"rev-vdW-DF2": [-7.3, -3.9, -1.4], "r²SCAN+rVV10": [-8.2, -4.6, -2.1], "optB88-vdW": [-7.1, -3.7, -1.3], "RPBE": [-10.6, -6.6, -3.8], "range": [3.5, 2.9, 2.5], "range_without_RPBE": [1.1, 0.9, 0.8]}}, "from_the_gas": {"about": "Of an ideal gas that is trapped at every collision, and then either leaves or takes this step, on 15 sites a nm².", "collisions_per_site_and_s_at_10_Pa": [4600.0, 4200.0, 3800.0], "log10_chance_per_collision": {"rev-vdW-DF2": [0.0, 0.0, 0.0], "r²SCAN+rVV10": [0.0, 0.0, 0.0], "optB88-vdW": [0.0, 0.0, 0.0], "RPBE": [0.0, 0.0, 0.0], "range": [0.0, 0.0, 0.0], "range_without_RPBE": [0.0, 0.0, 0.0]}}}, "in_rev-vdW-DF2": {"apart": {"Ir(CH2CHCHCH2)(Cp)*": "Ir to 5 Ir; C to 1 Ir (×5)", "Ir(CH2CHCHCH2)*": "Ir to 5 Ir; C to 1 Ir (×3)", "(Cp)*": "C to 1 Ir (×5)"}, "along_the_path": {"before": {"eV_against_the_top_on_the_structures_mesh": -0.04, "parting_Ir1–C18_Å": 2.15, "bonded": "Ir to 5 Ir; C to 1 Ir (×5)"}, "top": {"eV_against_the_top_on_the_structures_mesh": 0.0, "parting_Ir1–C18_Å": 2.22, "bonded": "Ir to 5 Ir; C to 1 Ir (×4); C to 2 Ir"}, "after": {"eV_against_the_top_on_the_structures_mesh": -0.08, "parting_Ir1–C18_Å": 2.37, "bonded": "Ir to 5 Ir; C to 1 Ir (×5)"}}, "at_the_top": {"bonds_to_the_slab_Å": {"Ir1–Ir(s)": [2.6, 2.66, 2.68, 2.76, 2.78], "C2–Ir(s)": [2.15], "C5–Ir(s)": [2.28], "C9–Ir(s)": [2.13], "C12–Ir(s)": [2.14], "C14–Ir(s)": [2.23, 2.47]}, "own_bonds_Å": {"C2–C5": 1.44, "Ir1–C7": 2.25, "C5–C7": 1.52, "C7–C9": 1.5, "C12–C14": 1.48, "C14–C16": 1.47, "Ir1–C18": 2.22, "C16–C18": 1.41, "Ir1–C20": 2.23, "C12–C20": 1.49, "C18–C20": 1.45}, "bader_charge_e": -0.18, "bader_charges_e": {"Ir1": 0.21, "C2": -0.12, "C5": -0.08, "C7": -0.08, "C9": -0.11, "C12": -0.08, "C14": -0.17, "C16": -0.03, "C18": -0.09, "C20": -0.1}, "work_function_eV": {"clean": 5.53, "with_it": 4.67}, "d_band_centre_of_the_bonded_atoms_when_clean_eV": -2.08, "largest_move_of_a_slab_atom_Å": 0.17, "wavenumbers_cm-1": "104i 80 99 112 114 138 172 180 214 246 312 342 351 379 426 458 530 543 576 582 727 730 737 766 775 777 802 820 853 871 888 914 916 952 960 965 977 1031 1036 1054 1065 1104 1162 1179 1221 1236 1272 1319 1348 1379 1391 1425 2671 2845 2897 2980 2987 2995 3074 3075 3100 3104 3119", "structure_Å": "Ir1 0.00 0.00 0.85; C2 4.34 -0.81 2.25; H3 4.39 -1.87 2.51; H4 5.09 -0.19 2.76; C5 3.07 -0.21 1.95; H6 2.97 0.85 2.21; C7 1.75 -0.97 1.87; H8 1.33 -1.01 2.90; C9 1.94 -2.37 1.35; H10 2.69 -2.93 1.93; H11 1.00 -2.95 1.37; C12 -2.45 0.87 2.23; H13 -3.42 0.64 2.68; C14 -2.05 2.23 1.81; H15 -2.70 3.11 2.08; C16 -0.61 2.32 2.05; H17 -0.01 3.21 1.82; C18 -0.15 1.18 2.73; H19 0.79 1.11 3.28; C20 -1.21 0.20 2.71; H21 -1.24 -0.69 3.34; Ir(s) -0.28 1.39 -1.40; Ir(s) 0.26 -1.34 -1.36; Ir(s) 2.12 0.51 -0.72; Ir(s) -2.51 0.87 0.10; Ir(s) -1.95 -1.80 0.02; Ir(s) 4.42 -0.46 0.14; Ir(s) 2.67 -2.28 -0.65; Ir(s) -3.09 3.60 0.03"}}, "notes": ["Whatever has over nine atoms other than H is in a wider cell than the rest. Each energy is taken against its own cell's clean slab."], "run_times": ["a search for a fragment's poses with the learned potential PET-MAD (141 atoms): 1,799 s on 16 vCPUs (AMD EPYC).", "a search for a step's saddles with the learned potential PET-MAD, 4 runs (141 atoms): 2,119 to 6,494 s each on 16 vCPUs (AMD EPYC, Intel Xeon).", "rev-vdW-DF2 search for a saddle and its ends in our DFT code, with the learned potential PET-MAD choosing the steps, 4 runs (141 atoms): 2,010 to 7,486 s each on 16 vCPUs (AMD EPYC, Intel Xeon).", "rev-vdW-DF2 relaxation of a slab in our DFT code (120 atoms): 117 s on 16 vCPUs (AMD EPYC).", "rev-vdW-DF2 single point on a slab in our DFT code, with a search for lower electronic states, 3 runs (120 to 141 atoms): 74 to 782 s each on 16 vCPUs (AMD EPYC).", "r²SCAN+rVV10 single point on a slab in our DFT code, with a search for lower electronic states, 2 runs (120 to 141 atoms): 255 to 294 s each on 16 vCPUs (AMD EPYC).", "optB88-vdW single point on a slab in our DFT code, with a search for lower electronic states, 2 runs (120 to 141 atoms): 106 to 193 s each on 16 vCPUs (AMD EPYC, Intel Xeon).", "RPBE single point on a slab in our DFT code, with a search for lower electronic states, 2 runs (120 to 141 atoms): 68 to 81 s each on 16 vCPUs (AMD EPYC, Intel Xeon).", "searches for saddles and their ends with a learned potential, and not DFT (141 atoms): 27 s on one shared H100.", "rev-vdW-DF2 force constants of an adsorbate by finite differences in our DFT code, 4 runs (141 atoms): 1,361 to 1,819 s each on 16 vCPUs (AMD EPYC)."]}